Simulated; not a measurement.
{"formula": "Bi3SbTe6", "space_group": "R-3m", "property": "vacancy", "of": {"defect": "Te vacancy", "site": ["Te", "18h", 0.162, 0.838, 0.5481], "charge": 0}, "method": {"name": "r²SCAN+rVV10 supercell, relaxed in a fixed cell", "program": "dft", "known_error": "In 25 pure metals the vacancy's energy was 0.3 eV from the measured one on average and up to 1.1 eV off, and five vacancies other than O's in compounds with a gap were 0.2 to 1.1 eV too low; no alloy or metallic compound was checked, and of magnetic compounds only two oxides, whose O vacancies were 0.3 and 0.9 eV too high."}, "notes": ["It is in a supercell of 60 atoms that repeats every 11.6 Å.", "In the compound the chemical potential of Te is at most its element's, and wherever it is lower, the vacancy costs less by as much.", "Only the neutral defect was calculated, though in a crystal with a gap a charged one may cost less.", "An element's sites are numbered in the order in which the structure lists them.", "The values leave out spin–orbit coupling.", "The remaining notes are on the crystal's structure and ground state.", "The ground state's band edges weren't searched for again with spin–orbit coupling, so its gap with that may be too wide. The ground state's two gaps alone don't show whether spin–orbit coupling has inverted the bands.", "Without spin–orbit coupling, the gap in r²SCAN+rVV10 of a compound of Pb, Bi or Po can be far wider than the real one, as it is in PbTe and Bi₂Te₃.", "With spin–orbit coupling a gap in r²SCAN+rVV10 is usually too narrow, unless the bands are inverted, so it needn't be nearer the real one than the gap without."], "structure": {"cell": {"a": 8.737, "c": 31.327}, "sites": [["Bi", "18h", 0.1659, 0.8341, 0.7316], ["Sb", "6c", 0, 0, 0.3972], ["Te", "3a", 0, 0, 0], ["Te", "6c", 0, 0, 0.2126], ["Te", "9e", 0.5, 0, 0], ["Te", "18h", 0.162, 0.838, 0.5481]], "relaxed_in": "r²SCAN+rVV10", "starting_structure": "an ordered model of a disordered alloy, made by putting other elements into a structure from the Materials Project or the Crystallography Open Database and relaxing it with the learned potential PET-OMat"}, "values": {"formation_energy_with_its_atom_put_in_its_element_eV": 1.69, "the_same_with_no_atom_moved_eV": 1.86, "element_as": "trigonal Te (space group P3_121)", "change_of_net_moment_muB": 0.0}, "ground_state": {"method": "r²SCAN+rVV10", "program": "dft", "energy_above_hull_meV_per_atom": 0, "magnetic_order": "none"}, "notes_on_the_results": {"notes": ["Of the sites that DFT relaxed, the cheapest is Te4.", "Relaxing moves the nearest atoms: 1 Sb by 0.22 Å outwards; 2 Bi by 0.30 Å inwards on average.", "The crystal's gap in r²SCAN+rVV10 is 0.56 eV, and the vacancy leaves no level deep in it, and no free electrons or holes. Its filled levels lie in the valence band or near it, so any electrons that it frees lie that low, which doesn't rule out a deep donor.", "A learned potential (PET-OMat) gave DFT its first guesses, and found no other low minimum by pushing the atoms around this vacancy. From the undistorted crystal, DFT reached the same energy. Also relaxed: Te2, 0.08 eV higher (its largest move is Bi's 0.23 Å); Te3, 0.35 eV higher (its largest move is Bi's 0.14 Å and its highest filled level lies about 0.2 eV above the valence band); Te1, 0.40 eV higher (its largest move is Bi's 0.15 Å and its highest filled level lies about 0.2 eV above the valence band)."]}, "run_times": {"this_property": ["The learned potential PET-OMat, relaxations of a supercell with a vacancy (59 atoms, 4 defect positions): 73 s on 16 vCPUs (AMD EPYC).", "r²SCAN+rVV10 relaxation in a fixed cell, 6 runs (6 k-points): from 40 s (59 atoms, 5 steps) to 2.3 min (59 atoms, 10 steps) on 16 vCPUs (AMD EPYC), summing to 7.3 min.", "r²SCAN+rVV10 single point, 16 runs (59 atoms): from 23 s (6 k-points) to 2.5 min (24 k-points) on 16 vCPUs (AMD EPYC), summing to 16 min.", "r²SCAN+rVV10 single point, 2 runs (20 atoms): 26 s (18 k-points) and 44 s (72 k-points) on 4 vCPUs (Intel Xeon).", "Together these used 6.7 vCPU-hours.", "Its runs, timed or not, include those on the perfect crystal, but not any shared ones behind its element's energy."]}}